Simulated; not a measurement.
{"formula": "Y2S3", "space_group": "Pnma", "property": "point defect", "of": {"defect": "Mg on Y's site", "site": ["Y", "4c", 0.0099, 0.25, 0.1869]}, "method": {"name": "HSE06 supercell at one k-point, with the atoms held where r²SCAN left them after a search in PBEsol, and corrected for its size", "program": "VASP 6.6.1, with our DFT code for the band gap and the permittivities, and pydefect 0.10.1 for the correction", "known_error": "Only two deep acceptors' levels were checked, which were 0.06 and 0.13 eV deeper than measured; it binds localised holes less deeply than our study in r²SCAN, by up to 2 eV in the widest gaps."}, "notes": ["Charges from +1 to −1 were calculated, in a supercell of 60 atoms whose images lie 10.5 Å apart. There, at one mean-value k-point, away from Γ, VASP relaxed eleven defect structures with PBEsol, and then, with r²SCAN, the best at each charge that the defect held. A relaxation stops, often at its first step in the second functional, once it is predicted to gain under 4 meV more in the first or 8 meV in the second, and that gain is counted. One that runs out of steps may have up to 50 meV left. The size correction (after Kumagai and Oba) uses a static permittivity of 16.5 to 18.2 by axis. Of two sites it is on the one that is lowest at a charge of −1, by 0.05 eV in PBEsol. Its other charges were started only there, and on another site its levels may differ.", "This Mg has no valence electron left to give once the defect's charge is −1, so at +1 the further holes are on the host's atoms. Only the nearest neighbours are listed, so longer bonds may be left out.", "The remaining notes are on the crystal's structure and ground state.", "A real form can lie above another if it is made at high pressure or temperature. DFT can also misrank two forms, as r²SCAN puts rutile above anatase, and hcp Co above bcc."], "caution": "The crystal's structure or ground state is in some doubt; see the notes after the results.", "values": {"host_band_gap_eV": 1.45, "stable_charges": [1, -1], "transition_levels": [{"charges": "+1/-1", "above_valence_band_eV": 0.5, "below_conduction_band_eV": 0.96}]}, "structure": {"cell": {"a": 10.638, "b": 3.872, "c": 10.512}, "sites": [["Y", "4c", 0.0099, 0.25, 0.1869], ["Y", "4c", 0.1916, 0.25, 0.5046], ["S", "4c", 0.1188, 0.25, 0.9445], ["S", "4c", 0.273, 0.25, 0.1949], ["S", "4c", 0.4535, 0.25, 0.8729]], "relaxed_in": "r²SCAN", "starting_structure": "a calculated one from the Materials Project"}, "ground_state": {"method": "r²SCAN", "program": "our DFT code", "energy_above_hull_meV_per_atom": 17, "magnetic_order": "none"}, "notes_on_the_results": {"notes": ["VASP then ran HSE06 on three of the defect's structures and on the perfect cell, with the atoms held. Those are the states that were stable in r²SCAN or might become so, and the hybrid hasn't tested any other charge. The valence-band top is the perfect cell's highest level, moved by r²SCAN's step from its k-point to the true top, and the gap of 1.5 eV is HSE06's by our DFT code.", "As the Fermi level rises through the gap, the defect's charge goes from +1 to −1. (+1/−1) lies 0.50 eV above the valence-band top and 0.96 eV below the conduction-band bottom. It takes more than one electron at once (negative U), and there the charge 0 lies 0.12 eV higher.", "Counting from the valence-band top, the study from r²SCAN's energies, in the same gap, has (+1/0) at 0.45 eV; (0/−1) at 0.45 eV. That study's energy at a charge of 0 isn't plain r²SCAN's, whose self-interaction tends to spread a carrier. The trapped hole's energy is taken from its orbital, as calculated in the same structure without that carrier.", "At a charge of −1, it has 7 S at 2.72 to 2.89 Å, where Y had 7 S at 2.74 to 2.81 Å. At a charge of +1, it has 6 S at 2.41 to 2.90 Å, where Y had 7 S at 2.74 to 2.81 Å (of which 1 S is now 3.35 Å away), and lies 0.5 Å off the site, and one S atom has moved 1.2 Å towards the defect's site, and two S have formed a bond of 2.12 Å.", "With self-interaction taken out, the study in r²SCAN traps a hole 0.45 eV from the valence-band top, at a charge of 0. Methods can differ by half an eV or more on such a carrier, even on one structure.", "The remaining notes are on the crystal's structure and ground state.", "The crystal lies 17 meV per atom above another structure of this formula, one built by analogy with a form of Tm₂S₃, in space group Ia-3.", "Another structure of this formula, a measured one (COD 4030479) in space group P2_1/m, lies 7 meV per atom below the crystal.", "At its size, the gap in r²SCAN is typically 20 to 40% too narrow, by our tests, and can be under half the real one."]}, "run_times": {"this_property": ["Our DFT code, r²SCAN single point (20 atoms, 24 k-points): 11 s on 4 vCPUs (Intel Xeon).", "Our DFT code, HSE06 single point (20 atoms, 32 k-points): 57 s on 32 vCPUs (Intel Xeon).", "Our DFT code, r²SCAN single point with band energies (20 atoms, 48 k-points, bands at 4 k-points): 18 s on 4 vCPUs (Intel Xeon).", "Our DFT code, r²SCAN DFPT Γ-point phonons, permittivity and Born charges with their ground state (20 atoms, 72 k-points, further k-points of its own for the field's response): 2.7 min on 16 vCPUs (AMD EPYC).", "pydefect, finite-size charge corrections, 20 runs: 2 to 6 s each on 4 vCPUs, summing to 66 s.", "Its runs, timed or not, include those on the perfect crystal, and the semilocal search for the defect's structures."]}}